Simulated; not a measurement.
{"formula": "Ag2AsOF5", "space_group": "Imm2", "property": "refractive index and optical absorption", "method": {"name": "r²SCAN by independent particles, moved to HSE06's gap, without excitons, local fields, phonons or spin–orbit coupling", "program": "dft", "known_error": "In our tests on 54 crystals with direct gaps over 1.2 eV, it missed the refractive index measured below the gap by 3% on average, while Abbe numbers were about a quarter too high, and absorption near the edge was often only half the measured."}, "notes": ["The onsets share the error of HSE06's gap. In our tests on 80 compounds of Cu or Ag, HSE06 missed the measured gap by 0.35 eV on average, and was usually too narrow.", "The remaining notes are on the crystal's structure and ground state.", "r²SCAN puts Cu's and Ag's filled d levels too high, so such a compound's gap is typically 1 to 2 eV too narrow, and can close."], "caution": "Some of these results are doubtful; see the notes after them.", "structure": {"cell": {"a": 6.196, "b": 7.875, "c": 6.275}, "sites": [["Ag", "4d", 0, 0.2426, 0], ["As", "2a", 0, 0, 0.4384], ["O", "2a", 0, 0, 0.1694], ["F", "2a", 0, 0, 0.7221], ["F", "4c", 0.2908, 0, 0.4627], ["F", "4d", 0, 0.224, 0.4628]], "relaxed_in": "r²SCAN", "starting_structure": "a calculated one, made by putting other elements into a structure from the Materials Project or the Crystallography Open Database and relaxing it with the learned potential PET-OMat"}, "values": {"refractive_index_at_long_wavelengths": 1.54, "electronic_permittivity": 2.37, "refractive_index_at_589_nm": 1.56, "refractive_index_at_589_nm_by_polarisation": {"along a": 1.53, "along b": 1.57, "along c": 1.57}, "birefringence_at_long_wavelengths": 0.034, "birefringence_at_589_nm": 0.039, "abbe_number": 38, "onset_of_direct_absorption_at_1_per_μm_eV": 3.65, "onset_above_band_gap_eV": 0.37, "onset_of_direct_absorption_at_10_per_μm_eV": 7.15, "direct_absorption_at_589_nm_per_μm": 0, "efficiency_of_an_ideal_solar_cell_0.5_μm_thick_by_direct_absorption_percent": 1.0}, "ground_state": {"method": "r²SCAN", "program": "dft", "energy_above_hull_meV_per_atom": 66, "magnetic_order": "none"}, "notes_on_the_results": {"notes": ["Every transition is moved up by 1.36 eV, which makes the least direct gap 3.28 eV, as in HSE06. That is also its band gap.", "The transition across r²SCAN's least direct gap, at Γ, is weak: its Kane energy 2|p|²/m is 0.09 eV, as a mean over polarisations (0.00 along a, 0.26 along b and 0.00 along c). No transition at that point up to 3.0 eV higher has a mean Kane energy of 1 eV.", "Direct absorption that is under 1 per μm, but can still matter in a thick piece, begins at the least direct gap of 3.28 eV.", "Some polarisation reaches 1 per μm at 3.37 eV, and at 4.10 eV all of them do, a spread of 0.74 eV. By axis, it is first reached at 3.64 eV along a, 3.37 eV along b and 4.10 eV along c.", "Up to 10 eV, the mean ε₂, smoothed, has a peak of 1.8 at 9.2 eV.", "Spin–orbit coupling, which is left out, narrows the band gap by 0.07 eV, and may move the onsets by as much."]}, "run_times": {"this_property": ["HSE06 single point with band energies (9 atoms, 4×4×4 k-mesh, bands at 1 k-point): 29 s on 16 vCPUs (AMD EPYC).", "r²SCAN single point with independent-particle optics, 2 runs (9 atoms, 5×5×5 k-mesh): 16 s (1 k-point for the optics, 15 empty bands) and 2.3 min (32 empty bands) on 4 vCPUs (AMD EPYC).", "Together these used 18 vCPU-minutes."]}}